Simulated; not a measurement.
{"formula": "PtI4", "space_group": "Pbca", "property": "orbital make-up of the electronic states", "method": {"name": "r²SCAN+rVV10, with Löwdin's projections of the states", "program": "our DFT code", "known_error": "In our tests on 61 crystals, our DFT code and VASP agreed within 0.05 eV on a centre and 1 point on a share nine times in ten, but another choice of orbitals often changes a share by 10 to 60% of itself, and typically moves a centre by 0.1 eV, or by 0.3 for an early metal's d and 0.7 for a metal's p."}, "notes": ["Our DFT code projects the states on free atoms' orbitals, made orthogonal by Löwdin's method, and our own script averages over energy, so counts and shares are approximate.", "A shell's centre is the mean energy of the middle 80% of its filled states, over all its element's atoms, and its marks are the means around their 10% and 90% points. Its count includes its share of the bonds, so a formally empty shell has one too.", "Energies are from the valence-band top, and states are counted down to −12 eV, or −17 for I 5p. A shell may have gaps between its marks, so its centre is a mean and needn't be a level. Weight in a distant band can pull a mark far out, and the centre too.", "The shares of the highest filled and the lowest empty state are means over any states that are degenerate with them. Those within 0.3 eV can differ, since a flatter band nearby can outweigh that state.", "The rest of the states lies in shells that aren't named, such as most elements' outer s, or in no orbital, as between the atoms. Most metals' empty p shells aren't projected on, so their neighbours' counts and shares take in part of that weight.", "These states are calculated without spin–orbit coupling, which would split I 5p and Pt 5d.", "The remaining notes are on the crystal's structure and ground state.", "With spin–orbit coupling a gap in r²SCAN+rVV10 is usually too narrow, so it needn't be nearer the real one than the gap without."], "caution": "The crystal's structure or ground state is in some doubt; see the notes after the results.", "structure": {"cell": {"a": 6.896, "b": 12.919, "c": 15.662}, "sites": [["Pt", "8c", 0.0905, 0.1675, 0.1886], ["I", "8c", 0.0634, 0.7107, 0.9327], ["I", "8c", 0.0875, 0.717, 0.6916], ["I", "8c", 0.2261, 0.55, 0.3165], ["I", "8c", 0.252, 0.545, 0.0709]], "relaxed_in": "r²SCAN+rVV10", "starting_structure": "a measured one from the Crystallography Open Database"}, "values": {"filled_shells": {"Pt 5d": {"electrons_per_atom": 8.6, "centre_eV": -3.81, "lower_mark_eV": -5.2, "upper_mark_eV": -1.5}, "I 5p": {"electrons_per_atom": 5.1, "centre_eV": -2.31, "lower_mark_eV": -5.1, "upper_mark_eV": -0.5}}, "shares_within_0.3_eV_of_the_valence_band_top_percent": {"I 5p": 95, "Pt 5d": 4, "the rest": 1}, "shares_within_0.3_eV_of_the_conduction_band_bottom_percent": {"I 5p": 65, "Pt 5d": 30, "the rest": 5}, "shares_of_the_highest_filled_state_percent": {"I 5p": 94, "Pt 5d": 5, "the rest": 1}, "shares_of_the_lowest_empty_state_percent": {"I 5p": 65, "Pt 5d": 30, "the rest": 5}}, "ground_state": {"method": "r²SCAN+rVV10", "program": "our DFT code", "energy_above_hull_meV_per_atom": 0, "magnetic_order": "none"}, "notes_on_the_results": {"notes": ["The remaining notes are on the crystal's structure and ground state.", "Learned potentials relaxed some other structures of this formula and put them higher, and DFT didn't calculate them, so one may still be lower.", "The ground state's band edges weren't searched for again with spin–orbit coupling, so its gap with that may be too wide.", "In our tests on compounds of Rh, Ir, Pd, Pt or Au with oxygen or a halogen, so narrow a gap in r²SCAN+rVV10 was typically 45 to 65% narrower than HSE06's, which may itself be too wide."]}, "run_times": {"this_property": ["Our DFT code, r²SCAN+rVV10 single point with density of states (40 atoms, 45 k-points, 160-point k-mesh for the density of states): 9.5 min on 16 vCPUs (Intel Xeon)."]}}